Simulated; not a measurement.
{"formula": "Cs2RbScBi2", "space_group": "Ibam", "property": "spin–orbit splittings at the band edges", "method": {"name": "r²SCAN with spin–orbit coupling", "program": "dft", "known_error": "In our tests on 11 semiconductors with no atom heavier than tellurium, r²SCAN's split-off energies were typically 5% under the measured ones (in Carrier and Wei, arXiv:cond-mat/0403409), while its gaps are usually too narrow, and its spin splittings have had only one test against measurement (Sakano et al., arXiv:1205.3005)."}, "notes": ["The bands, and so the gap, were made self-consistent with spin–orbit coupling, with no atom moved.", "The crystal has an inversion, which with time reversal keeps every level twofold, so no band's spins are split.", "The remaining notes are on the crystal's structure and ground state.", "Without spin–orbit coupling, the gap in r²SCAN+rVV10 of a compound of Pb, Bi or Po can be far wider than the real one, as it is in PbTe and Bi₂Te₃.", "With spin–orbit coupling a gap in r²SCAN+rVV10 is usually too narrow, so it needn't be nearer the real one than the gap without."], "structure": {"cell": {"a": 8.495, "b": 17.155, "c": 7.58}, "sites": [["Cs", "8j", 0.2497, 0.3213, 0], ["Rb", "4a", 0, 0, 0.25], ["Sc", "4b", 0.5, 0, 0.25], ["Bi", "8j", 0.1863, 0.5951, 0]], "relaxed_in": "r²SCAN+rVV10", "starting_structure": "a calculated one from the Alexandria database"}, "values": {"r²SCAN_gap_without_the_coupling_eV": 0.99, "r²SCAN_gap_with_the_coupling_eV": 0.8, "valence_top_at": "Γ", "conduction_bottom_at": "Γ", "valence_spin_splitting_meV": 0, "valence_spin_splitting_coefficient_α_eV_Å": 0, "conduction_spin_splitting_meV": 0, "conduction_spin_splitting_coefficient_α_eV_Å": 0}, "ground_state": {"method": "r²SCAN+rVV10", "program": "dft", "energy_above_hull_meV_per_atom": 0, "magnetic_order": "none"}, "notes_on_the_results": {"notes": ["Without the coupling, neither edge is a threefold level that lies clear of the other bands, so no split-off energy is given."]}, "run_times": {"this_property": ["r²SCAN single point, 2 runs (12 atoms): 18 s (16 k-points) and 38 s (75 k-points) on 4 vCPUs (Intel Xeon).", "r²SCAN single point with band energies (12 atoms, 48 k-points, bands at 62 k-points): 11 s on 16 vCPUs (AMD EPYC).", "r²SCAN single point with band energies (12 atoms, 48 k-points, bands at 4 k-points): 36 s on 4 vCPUs (Intel Xeon).", "r²SCAN+SOC single point with band energies (12 atoms, 32 k-points, with a search for the band edges over many further k-points): 25 s on 16 vCPUs (AMD EPYC).", "Together these used 16 vCPU-minutes."]}}